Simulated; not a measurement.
{"formula": "Mg5NiCu4", "space_group": "P4/mmm", "property": "orbital make-up of the electronic states", "method": {"name": "r²SCAN, with Löwdin's projections of the states", "program": "our DFT code", "known_error": "In our tests on 61 crystals, our DFT code and VASP agreed within 0.05 eV on a centre and 1 point on a share nine times in ten, but another choice of orbitals often changes a share by 10 to 60% of itself, and typically moves a centre by 0.1 eV, or by 0.3 for an early metal's d and 0.7 for a metal's p."}, "notes": ["Our DFT code projects the states on free atoms' orbitals, made orthogonal by Löwdin's method, and our own script averages over energy, so counts and shares are approximate.", "A shell's centre is the mean energy of the middle 80% of its filled states, over all its element's atoms, and its marks are the means around their 10% and 90% points. Its count includes its share of the bonds, so a formally empty shell has one too.", "Energies are from the Fermi level, and states are counted down to −12 eV. A shell may have gaps between its marks, so its centre is a mean and needn't be a level. Weight in a distant band can pull a mark far out, and the centre too.", "Densities of states are of both spins, and are converged to about 5%, except beside narrow peaks and in dips. Those at the Fermi level are averaged over about 0.1 eV, so beside a steep edge they take in its tail."], "caution": "Some of these results are doubtful; see the notes after them.", "structure": {"cell": {"a": 3.086, "c": 15.633}, "sites": [["Mg", "1a", 0, 0, 0], ["Mg", "2g", 0, 0, 0.2024], ["Mg", "2g", 0, 0, 0.4054], ["Ni", "1d", 0.5, 0.5, 0.5], ["Cu", "2h", 0.5, 0.5, 0.1008], ["Cu", "2h", 0.5, 0.5, 0.305]], "relaxed_in": "r²SCAN", "starting_structure": "a calculated one from the Alexandria database"}, "values": {"filled_shells": {"Ni 3d": {"electrons_per_atom": 9.1, "centre_eV": -1.64, "lower_mark_eV": -2.6, "upper_mark_eV": -1.0}, "Cu 3d": {"electrons_per_atom": 9.9, "centre_eV": -3.2, "lower_mark_eV": -3.8, "upper_mark_eV": -2.6}}, "states_at_the_fermi_level_per_eV_per_atom": 0.35, "mean_states_per_eV_per_atom_in_ranges_from_the_fermi_level": {"−1.5 to 0 eV": 0.57, "−0.3 to 0 eV": 0.34, "0 to 0.3 eV": 0.34, "0 to 1.5 eV": 0.28}, "shares_at_the_fermi_level_percent": {"Ni 3d": 18, "Cu 3d": 7, "the rest": 75}, "states_at_the_fermi_level_per_eV_per_atom_of_its_element": {"Ni 3d": 0.62, "Cu 3d": 0.06}}, "ground_state": {"method": "r²SCAN", "program": "our DFT code", "energy_above_hull_meV_per_atom": 58, "magnetic_order": "ferromagnetic", "kind_of_order_is_decided_in_this_method": false}, "notes_on_the_results": {"notes": ["Within 1.5 eV of the Fermi level the density of states, per eV and atom and averaged over about 0.1 eV, is highest (1.20) at −1.45 eV. It stays above half of that from −2.38 to −1.02 eV, which reaches beyond those 1.5 eV. Within 1.5 eV of the Fermi level it is lowest (0.25) at +0.85 eV.", "The rest of the states lies in shells that aren't named, such as most elements' outer s, or in no orbital, as between the atoms. At the Fermi level it is so large that the named shells are a poor description. Most metals' empty p shells aren't projected on, so their neighbours' counts and shares take in part of that weight.", "The remaining notes are on the crystal's structure and ground state.", "The magnetic order is undecided, since the lowest states are too close to rank with confidence. DFT often gives a metal weak moments that the real one lacks, so this one's may not be real."]}, "run_times": {"this_property": ["Our DFT code, r²SCAN single point with density of states (10 atoms, 432 k-points, 2,205-point k-mesh for the density of states, spin-polarised): 41 s on 16 vCPUs (AMD EPYC)."]}}